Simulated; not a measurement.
{"formula": "UAl3", "space_group": "Pm-3m", "property": "a structure, formation energy and energy above competing phases from up to four learned potentials", "method": {"name": "a look by learned potentials, starting from the crystal as relaxed in r²SCAN", "program": "UPET 0.3.1; MACE 0.3.16; ASE 3.30", "run_in": "the learned potential PET-OMATPES", "as_run": ["Learned potentials relaxed the crystal again, with its symmetry kept, so the structure and all values here come from their relaxations and not from DFT's. They give no moments and no gap. This is PET-OMATPES's structure."], "in_general": "Up to four learned potentials, and not DFT, relax the crystal, its elements and its likeliest competing phases: PET-MAD 1.6 and PET-OMATPES, which learned r²SCAN, and PET-OMat and MACE-MPA-0, which learned PBE. The first that suits it gives the values. None has dispersion or tells magnetic orders apart. For nine in ten dense, nonmagnetic crystals, volume was within 1% of r²SCAN's, and energy above competing phases within 25 meV per atom. ASE relaxes each structure, and our own scripts compare their energies. A gas is taken as a solid, with a fixed correction to r²SCAN's gas in the potentials that learned that functional."}, "notes": ["potential | learned from | space group | volume (Å³ per atom) | formation energy (eV per atom) | height above the lowest mixture (meV per atom) | height above the formula's lowest other listed structure (meV per atom)", "PET-MAD is left out, since it didn't learn U soundly.", "Fixed settings of the potentials' relaxations of a crystal and its competing phases, unless a run says otherwise: BFGS moves the atoms and the cell together, in steps of up to 0.15 Å, until the forces are under 0.003 eV/Å or ten energies in a row lie within 0.04 meV per atom. It stops after 300 steps, or fewer in a cell of over 20 atoms, and has then settled only if its energy moved by under 2 meV per atom in the last fifth of those steps."], "values": {"volume_in_a_learned_potential_at_its_own_relaxed_structure_in_Å³_per_atom": 19.6, "formation_energy_in_a_learned_potential_at_its_own_relaxed_structures_in_eV_per_atom": -0.249, "energy_above_competing_phases_in_a_learned_potential_at_its_own_relaxed_structures_in_meV_per_atom": -11}, "structure": {"cell": {"a": 4.288}, "sites": [["U", "1a", 0, 0, 0], ["Al", "3c", 0, 0.5, 0.5]], "relaxed_in": "r²SCAN", "starting_structure": "a calculated one from the Materials Project"}, "notes_on_the_results": {"notes": ["Learned potentials relaxed the crystal again, with its symmetry kept, so the structure and all values here come from their relaxations and not from DFT's. They give no moments and no gap. This is PET-OMATPES's structure.", "Relaxed UAl₃: space group Pm-3m, 4 atoms in the primitive cell, 19.60 Å³ per atom, 6.76 g/cm³", "{\"group\": \"Pm-3m\", \"cell\": {\"a\": 4.28}, \"sites\": [[\"U\", \"1a\", 0, 0, 0], [\"Al\", \"3c\", 0, 0.5, 0.5]]}", "Neighbours: U has 12 Al at 3.03 Å [cuboctahedron]. Al has 4 U at 3.03 Å and 8 Al at 3.03 Å [cuboctahedron].", "PET-OMATPES | r²SCAN | Pm-3m | 19.60 | −0.249 | −11 | −4", "PET-OMat | PBE | Pm-3m | 19.36 | −0.137 | 21 | −11", "MACE-MPA-0 | PBE | Pm-3m | 19.20 | −0.117 | 30 | −12", "Each potential's energies are on its own scale. It relaxed the elements too, and the listed phases that were likeliest to compete: 5 compounds of other formulas and 2 other structures of this formula. In PET-OMATPES the energy above these competing phases is −11 meV per atom, which is the height above the mixture. The crystal lies within 5 meV per atom of the lowest other listed structure in that potential, which counts as a tie.", "In PET-OMATPES, the lowest mixture is 62% UAl₄ (from the Materials Project, space group Imma) and 38% UAl₂ (from the Materials Project, space group P6_3/mmc), by atoms. In PET-OMat and MACE-MPA-0, it is 75% UAl₂ (from the Materials Project, space group P6_3/mmc) and 25% elemental Al (space group Fm-3m), by atoms. In each potential, the formula's lowest other listed structure is UAl₃ (structure by analogy, space group R-3m).", "Relaxing the crystal took 2 steps in PET-OMATPES (from PET-OMat's result), 3 steps in PET-OMat and 3 steps in MACE-MPA-0."]}, "run_times": {"this_calculation": ["The learned potentials MACE-MPA-0, PET-OMat and PET-OMATPES, relaxation in each, 11 runs: from 15 s (4 atoms) to 55 s (18 atoms) on 4 vCPUs (AMD EPYC), summing to 7.3 min.", "The learned potentials MACE-MPA-0, PET-MAD, PET-OMat and PET-OMATPES, relaxation in each (1 atom): 16 s on 4 vCPUs (Intel Xeon).", "Together these used 30 vCPU-minutes."]}}